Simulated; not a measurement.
{"formula": "Na2BO2(OH)", "space_group": "Pnma", "property": "relaxed structure and formation energy", "method": {"name": "r²SCAN", "program": "dft", "known_error": "On oxides and halides in our tests, it missed measured formation enthalpies by 0.07 eV per atom and volumes by 1% on average. Its competing phases and elements may have used any of our builds. Put on one zero, their energies agreed within 0.13 meV per atom in nine of ten, but about one magnetic run in fifty ended in another state."}, "notes": ["A learned potential took the relaxation's first steps, and DFT finished it. No distortion of lower symmetry was looked for, except any that an order of spins or orbitals brings, so the crystal may be unstable against one.", "The hull is built from a list of measured and predicted phases of these elements, in the same method. Most of those were relaxed by a learned potential and then loosely by DFT, which in a few left the potential's cell as it was.", "A label such as Na1 counts that element's sites, in the structure's order.", "The formation energy is relative to bcc Na, H₂ molecules, α-rhombohedral B and O₂ molecules.", "Our list of phases has no other structure of this formula, so none was compared.", "The gap in r²SCAN is typically 20 to 30% too narrow, by our tests."], "structure": {"cell": {"a": 8.583, "b": 3.459, "c": 9.826}, "sites": [["Na", "4c", 0.0704, 0.25, 0.1038], ["Na", "4c", 0.1732, 0.25, 0.4457], ["H", "4c", 0.4018, 0.25, 0.7713], ["B", "4c", 0.1366, 0.25, 0.7403], ["O", "4c", 0.1286, 0.25, 0.8782], ["O", "4c", 0.2698, 0.25, 0.6664], ["O", "4c", 0.4943, 0.25, 0.8373]], "relaxed_in": "r²SCAN", "before_relaxation": {"source": "a measured one from the Crystallography Open Database", "space_group": "Pnma", "cell": {"a": 8.627, "b": 3.512, "c": 9.863}, "sites": [["Na", "4c", 0.0722, 0.25, 0.1035], ["Na", "4c", 0.1719, 0.25, 0.4469], ["H", "4c", 0.408, 0.25, 0.773], ["B", "4c", 0.1365, 0.25, 0.7409], ["O", "4c", 0.1277, 0.25, 0.878], ["O", "4c", 0.2689, 0.25, 0.6678], ["O", "4c", 0.4952, 0.25, 0.8367]]}}, "values": {"formation_energy_eV_per_atom": -2.033, "energy_above_hull_meV_per_atom": 0, "cohesive_energy_eV_per_atom": 4.78, "band_gap_eV": 4.6, "gap_is_direct": true, "least_direct_gap_eV": 4.6, "density_g_per_cm3": 2.41, "volume_Å3_per_atom": 10.42, "magnetic_order": "none", "dimensions_of_bonding": 3, "is_polar": false, "nearest_neighbours_Å": {"H–O": 1.03, "B–O": 1.35, "Na–O": 2.27}, "neighbours": {"Na1": "5 O (1 at 2.27, 2 at 2.29 and 2 at 2.44 Å) [NaO₅ square pyramid; 2 more O at 2.93 Å]", "Na2": "6 O at 2.32 to 2.63 Å [distorted NaO₆ trigonal prism]", "H": "1 O at 1.03 Å, facing 1 O at 1.53 Å (O–H···O 177°)", "B": "3 O (1 at 1.35, 1 at 1.36 and 1 at 1.44 Å)", "O1": "1 B at 1.36 Å and 5 Na (1 at 2.27, 2 at 2.44 and 2 at 2.52 Å)", "O2": "1 B at 1.35 Å and 3 Na (2 at 2.29 and 1 at 2.32 Å)", "O3": "1 H at 1.03 Å, 1 B at 1.44 Å and 3 Na (2 at 2.49 and 1 at 2.63 Å)"}, "shortest_distances_of_other_pairs_Å": {"Na–B": 2.91, "Na–Na": 2.93}, "lowest_mixture_of_other_formulas": [{"formula": "Na3B3O5(OH)2", "space_group": "Pnma", "share_of_atoms": 0.429, "formation_energy_eV_per_atom": -2.179, "structure_is_from": "the Materials Project"}, {"formula": "Na4B2O5", "space_group": "C2/c", "share_of_atoms": 0.314, "formation_energy_eV_per_atom": -2.263, "structure_is_from": "the Materials Project"}, {"formula": "NaOH", "space_group": "Pbcm", "share_of_atoms": 0.257, "formation_energy_eV_per_atom": -1.439, "structure_is_from": "the Materials Project"}], "energy_above_that_mixture_meV_per_atom": -18}, "measured": ["Measured at an unlisted temperature: a = 8.627 Å, b = 3.512 Å and c = 9.863 Å (Menchetti and Sabelli, Acta Crystallographica B 38, 1282, 1982; COD 2107103). The relaxed volume is 2.4% smaller. In the measured cell, the relaxed fractional coordinates put every atom within 0.06 Å of its measured place.", "Measured: volume 10.67 Å³/atom (diffraction)."], "notes_on_the_results": {"notes": ["Through its 5 O, Na1 shares edges with 7 Na, and corners with 2 Na (Na–O–Na 161°) and 5 B. Through its 6 O, Na2 shares edges with 7 Na and 1 B, and corners with 2 Na (Na–O–Na 161°) and 4 B. Through its 3 O, B shares an edge with 1 Na, and corners with 9 Na.", "The relaxed crystal is itself among the listed phases, one from the Materials Project, and the Materials Project or the COD lists a sample in its space group.", "No moments survive from a start with parallel spins.", "The band gap is direct, at Γ."]}, "run_times": {"relaxation_and_ground_state": ["The learned potential PET-MAD, first guess at the structure, which DFT may not use (28 atoms): 15 s on 4 vCPUs (Intel Xeon).", "r²SCAN single point (28 atoms, 32 k-points, spin-polarised): 17 s on 4 vCPUs (AMD EPYC).", "r²SCAN single point (28 atoms, 144 k-points): 8 s on 16 vCPUs (AMD EPYC).", "r²SCAN relaxation (28 atoms, 32 k-points, 5 steps): 10 s on 16 vCPUs (AMD EPYC).", "r²SCAN single point with band energies (28 atoms, 32 k-points, bands at 64 k-points): 11 s on 16 vCPUs (AMD EPYC).", "r²SCAN single point with band energies (28 atoms, 32 k-points, bands at 4 k-points): 13 s on 4 vCPUs (AMD EPYC).", "Together these used 11 vCPU-minutes."]}}